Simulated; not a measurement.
{"material": "amorphous Al₀.₈Ge₀.₂O₁.₆ on 4H-SiC", "family": "amorphous insulators on GaN and silicon carbide", "design": {"channel": "4H-SiC", "host": "Al", "guest": "Ge", "share": 0.2, "nitrogen": 0}, "what": "one cell of amorphous Al₀.₈Ge₀.₂O₁.₆", "formula": "Al36Ge9O72", "method": "Quenched from the melt with the learned potential PET-MAD, which also gave the vibrations, and relaxed with its cell in r²SCAN (our DFT code). The gap with vibrations is from one snapshot, so its difference from the gap at rest is noisy. A gap is at Γ. It passes over one filled level for every 20 anions, and up to as many empty ones that are spread over fewer than ten atoms. Our DFT code is version 0.2.0, and VASP is version 6.6.1, in our patched build r10. PET-MAD gives forces in two ways, as the gradient of its energy and by a quicker direct prediction, which needn't agree with it. This cell was quenched with the gradient, and the glasses in the method's own check against measurements with the direct forces. The optical permittivity is from r²SCAN in VASP.", "check_against_measurements": {"summary": "Barriers for holes were compared with 18 photoemission values from three groups, mostly of simple oxides on GaN. A change of insulator within one group's values was 0.63 eV off, against 1.03 eV for predicting no change, but among the metal oxides alone it was hardly better than predicting no change. Barriers for electrons failed the same check (1.6 eV off, no better than no change), and oxynitrides, the interface's own dipole and the other properties are unchecked.", "properties": {"barrier for holes": {"bar": "missed, with an error in a change of 0.63 eV, where 0.5 was allowed and predicting no change gives 1.03", "least_change_taken_as_resolved": "0.65 eV"}}, "failed": {"barrier for electrons": "an error in a change of 1.63 eV, against a bar of 0.50 and 1.60 for predicting no change"}}, "known_limit": "Against 12 measured cases on GaN and SiC, ten of this method's conduction edges were within about 0.8 eV, as often high as low. MgO's was about 3 eV too low, and that of an oxide of Al and Ti 1.5 eV too high. So a change in the barrier for electrons between insulators was no better than predicting none.", "caveats": ["By our own rule, a cell is partly crystallised if its cations' strongest Bragg peak is over half a perfect crystal's. Glassy ones have 0.15 to 0.4 of it, and some lie between.", "The hybrid's gaps of these glasses can miss those of real films by about 2 eV either way. Silica's is 9.9 eV against a measured 8.9 (Afanas'ev and Stesmans, 2000), and MgO's barriers on GaN are 2.3 eV for holes and 0.1 for electrons, against a measured 1.2 and 2.8 (Supardan and colleagues, 2019)."], "quench_ps": 14.4, "partly_crystallised": false, "density_g_cm3": 3.538, "optical_permittivity_zz": 2.871, "gap_ev": {"r2scan": 4.031, "hse06": 5.199, "dielectric_dependent_pbe0": 6.977, "dielectric_dependent_pbe0_with_vibrations": 6.745}, "cations": {"Al": {"anions_around": 4.75, "median_bond_angstrom": 1.821}, "Ge": {"anions_around": 4.333, "median_bond_angstrom": 1.791}}, "largest_force_left_ev_angstrom": 0.046, "structure_from_learned_potential": {"lattice_angstrom": [[10.936, 0.0, 0.0], [0.0, 10.936, 0.0], [0.0, 0.0, 10.936]], "sites_fractional": [["O", 0.8912, 0.8049, 0.6233], ["Al", 0.4008, 0.7986, 0.9386], ["O", 0.1961, 0.7787, 0.2837], ["O", 0.2237, 0.3961, 0.16], ["Al", 0.4893, 0.5373, 0.0299], ["O", 0.9454, 0.3203, 0.1321], ["Ge", 0.0421, 0.7222, 0.8219], ["Ge", 0.9393, 0.2419, 0.2965], ["Al", 0.6659, 0.6213, 0.4135], ["O", 0.2191, 0.1731, 0.5229], ["O", 0.344, 0.9571, 0.9336], ["Al", 0.7417, 0.6128, 0.1554], ["O", 0.4356, 0.8082, 0.7759], ["Al", 0.9297, 0.6377, 0.5776], ["O", 0.9851, 0.4919, 0.5299], ["O", 0.6845, 0.3519, 0.1298], ["Al", 0.0819, 0.0727, 0.1109], ["Al", 0.7322, 0.2853, 0.7465], ["O", 0.9798, 0.5997, 0.7311], ["Ge", 0.2775, 0.6808, 0.3735], ["O", 0.4208, 0.2071, 0.0246], ["O", 0.3656, 0.099, 0.2285], ["O", 0.5747, 0.5044, 0.904], ["O", 0.9758, 0.092, 0.9703], ["O", 0.6322, 0.0037, 0.392], ["Al", 0.2961, 0.3136, 0.039], ["O", 0.5891, 0.2636, 0.8239], ["O", 0.0552, 0.9807, 0.5583], ["Al", 0.819, 0.3748, 0.0435], ["O", 0.1705, 0.3792, 0.6518], ["O", 0.8356, 0.5346, 0.0476], ["Al", 0.5512, 0.258, 0.1073], ["O", 0.1942, 0.1814, 0.0354], ["O", 0.2647, 0.4076, 0.9076], ["O", 0.6862, 0.9429, 0.6447], ["O", 0.0492, 0.364, 0.3269], ["O", 0.7015, 0.7026, 0.7631], ["Al", 0.0489, 0.5185, 0.3847], ["Al", 0.0664, 0.429, 0.1643], ["O", 0.722, 0.9202, 0.1714], ["O", 0.5727, 0.9944, 0.8745], ["Ge", 0.4583, 0.2368, 0.7454], ["Al", 0.6734, 0.3866, 0.3055], ["Al", 0.5917, 0.0609, 0.5554], ["O", 0.4878, 0.5868, 0.6679], ["Al", 0.9662, 0.6346, 0.0869], ["Al", 0.1177, 0.9997, 0.7112], ["Ge", 0.9455, 0.2004, 0.8511], ["O", 0.7801, 0.927, 0.9286], ["O", 0.8535, 0.7261, 0.1675], ["O", 0.0887, 0.5409, 0.0281], ["O", 0.6869, 0.1973, 0.581], ["Al", 0.4178, 0.9763, 0.7873], ["O", 0.3431, 0.3382, 0.3789], ["O", 0.3927, 0.6161, 0.2659], ["Al", 0.6346, 0.9478, 0.0222], ["Al", 0.7251, 0.7792, 0.6207], ["O", 0.2146, 0.9709, 0.1277], ["O", 0.4404, 0.412, 0.122], ["O", 0.3162, 0.2039, 0.8003], ["O", 0.2148, 0.5293, 0.3808], ["Al", 0.0085, 0.4223, 0.6789], ["Al", 0.2719, 0.3221, 0.5371], ["O", 0.1928, 0.6795, 0.8366], ["Al", 0.8732, 0.8747, 0.2157], ["Al", 0.4448, 0.7503, 0.6199], ["O", 0.3648, 0.6403, 0.9906], ["O", 0.6197, 0.7441, 0.314], ["O", 0.2302, 0.9879, 0.4073], ["O", 0.0671, 0.1306, 0.2662], ["Ge", 0.6901, 0.0601, 0.2481], ["O", 0.9582, 0.1763, 0.4575], ["Ge", 0.4199, 0.1982, 0.3368], ["O", 0.8152, 0.3052, 0.8999], ["Al", 0.3268, 0.0288, 0.535], ["Al", 0.1027, 0.0961, 0.4325], ["O", 0.2747, 0.9797, 0.6856], ["O", 0.8992, 0.9063, 0.3688], ["O", 0.9661, 0.7463, 0.9611], ["O", 0.5872, 0.7467, 0.5298], ["O", 0.0387, 0.8911, 0.809], ["Al", 0.5033, 0.7391, 0.1983], ["O", 0.5603, 0.2569, 0.2814], ["Al", 0.2741, 0.9219, 0.2686], ["Al", 0.8303, 0.2486, 0.5233], ["O", 0.4856, 0.0889, 0.6846], ["Al", 0.9401, 0.921, 0.9579], ["O", 0.3307, 0.7066, 0.5177], ["Al", 0.2229, 0.5612, 0.9416], ["O", 0.0395, 0.7072, 0.4745], ["O", 0.5801, 0.4746, 0.4329], ["O", 0.7386, 0.5349, 0.2925], ["O", 0.5883, 0.6244, 0.1159], ["Al", 0.3216, 0.0736, 0.0543], ["O", 0.0131, 0.5681, 0.235], ["O", 0.7788, 0.6421, 0.5251], ["Al", 0.5342, 0.4529, 0.5827], ["O", 0.9812, 0.9339, 0.1159], ["O", 0.4494, 0.1316, 0.4751], ["O", 0.5137, 0.8333, 0.0548], ["O", 0.8744, 0.3264, 0.6583], ["Ge", 0.9775, 0.8554, 0.4935], ["O", 0.7995, 0.3165, 0.3783], ["O", 0.082, 0.1479, 0.7619], ["Al", 0.7155, 0.9995, 0.7957], ["O", 0.6085, 0.0982, 0.1101], ["O", 0.4217, 0.3405, 0.617], ["Al", 0.1831, 0.2934, 0.7981], ["O", 0.4263, 0.858, 0.2874], ["O", 0.0318, 0.3491, 0.8347], ["O", 0.6644, 0.4379, 0.6823], ["Al", 0.5407, 0.8592, 0.407], ["O", 0.8165, 0.1257, 0.7716], ["Ge", 0.6186, 0.5704, 0.7705], ["Al", 0.3296, 0.4606, 0.263], ["O", 0.4538, 0.9173, 0.5366], ["O", 0.8301, 0.1289, 0.2384]]}, "structure_after_r2scan": {"lattice_angstrom": [[10.996, -0.146, -0.107], [-0.146, 10.92, -0.004], [-0.107, -0.004, 10.859]], "sites_fractional": [["O", 0.8907, 0.8055, 0.6237], ["Al", 0.3952, 0.7964, 0.9382], ["O", 0.198, 0.7784, 0.2787], ["O", 0.2203, 0.3986, 0.1593], ["Al", 0.4846, 0.536, 0.0307], ["O", 0.9436, 0.3206, 0.1322], ["Ge", 0.0442, 0.7254, 0.8245], ["Ge", 0.9403, 0.2421, 0.2974], ["Al", 0.6641, 0.621, 0.4114], ["O", 0.2218, 0.1723, 0.5247], ["O", 0.3449, 0.9563, 0.9329], ["Al", 0.7402, 0.6101, 0.1512], ["O", 0.4337, 0.806, 0.776], ["Al", 0.9272, 0.6366, 0.5777], ["O", 0.9843, 0.4933, 0.5296], ["O", 0.6838, 0.3505, 0.1271], ["Al", 0.0832, 0.074, 0.1114], ["Al", 0.7345, 0.2845, 0.745], ["O", 0.9831, 0.6015, 0.7315], ["Ge", 0.2797, 0.6833, 0.3707], ["O", 0.4208, 0.2088, 0.0234], ["O", 0.3653, 0.0982, 0.2273], ["O", 0.5648, 0.5019, 0.9032], ["O", 0.9774, 0.0928, 0.9705], ["O", 0.6328, 0.0037, 0.3929], ["Al", 0.2984, 0.3164, 0.0424], ["O", 0.5937, 0.2614, 0.8254], ["O", 0.0568, 0.9812, 0.5577], ["Al", 0.818, 0.3726, 0.0424], ["O", 0.1723, 0.3804, 0.6499], ["O", 0.8323, 0.533, 0.0449], ["Al", 0.5539, 0.2513, 0.1065], ["O", 0.196, 0.1828, 0.0357], ["O", 0.2638, 0.4101, 0.9098], ["O", 0.6855, 0.9416, 0.6456], ["O", 0.05, 0.3662, 0.3289], ["O", 0.7028, 0.7024, 0.767], ["Al", 0.0499, 0.5218, 0.386], ["Al", 0.0653, 0.4308, 0.165], ["O", 0.7218, 0.9175, 0.1705], ["O", 0.5749, 0.9937, 0.8731], ["Ge", 0.46, 0.237, 0.7472], ["Al", 0.674, 0.3859, 0.3057], ["Al", 0.5896, 0.0594, 0.5564], ["O", 0.4897, 0.5845, 0.6659], ["Al", 0.9641, 0.6346, 0.0865], ["Al", 0.1209, 0.0023, 0.7118], ["Ge", 0.9482, 0.2011, 0.8504], ["O", 0.7803, 0.9255, 0.9289], ["O", 0.8524, 0.725, 0.165], ["O", 0.0843, 0.5417, 0.0275], ["O", 0.6876, 0.1967, 0.5817], ["Al", 0.4194, 0.9742, 0.7872], ["O", 0.3428, 0.3385, 0.3791], ["O", 0.3937, 0.6174, 0.2672], ["Al", 0.6345, 0.9448, 0.0209], ["Al", 0.7252, 0.7786, 0.6227], ["O", 0.212, 0.9711, 0.1242], ["O", 0.4348, 0.413, 0.1255], ["O", 0.3172, 0.2079, 0.7991], ["O", 0.215, 0.5311, 0.38], ["Al", 0.0117, 0.4224, 0.6776], ["Al", 0.2727, 0.323, 0.5379], ["O", 0.1939, 0.6855, 0.8449], ["Al", 0.8723, 0.8735, 0.2142], ["Al", 0.4466, 0.7482, 0.6207], ["O", 0.3625, 0.6394, 0.9956], ["O", 0.6185, 0.7457, 0.3152], ["O", 0.2297, 0.9878, 0.4055], ["O", 0.0672, 0.1325, 0.2671], ["Ge", 0.6916, 0.0555, 0.2492], ["O", 0.959, 0.1761, 0.4589], ["Ge", 0.4194, 0.2008, 0.3365], ["O", 0.8195, 0.3044, 0.8981], ["Al", 0.3285, 0.0284, 0.535], ["Al", 0.1036, 0.0961, 0.4323], ["O", 0.2752, 0.978, 0.6849], ["O", 0.8958, 0.906, 0.3689], ["O", 0.9655, 0.7471, 0.961], ["O", 0.5863, 0.7469, 0.5308], ["O", 0.042, 0.8934, 0.8109], ["Al", 0.5034, 0.7396, 0.1964], ["O", 0.5589, 0.2586, 0.2803], ["Al", 0.276, 0.9245, 0.2661], ["Al", 0.8311, 0.2465, 0.5224], ["O", 0.4836, 0.0892, 0.6848], ["Al", 0.9402, 0.9213, 0.9576], ["O", 0.328, 0.7081, 0.5193], ["Al", 0.2194, 0.5612, 0.9459], ["O", 0.0352, 0.7086, 0.4738], ["O", 0.5798, 0.4729, 0.4314], ["O", 0.7367, 0.536, 0.2913], ["O", 0.5873, 0.625, 0.1149], ["Al", 0.3198, 0.0741, 0.0513], ["O", 0.0113, 0.5688, 0.2349], ["O", 0.7753, 0.6403, 0.5272], ["Al", 0.5374, 0.4516, 0.5821], ["O", 0.9801, 0.9349, 0.1172], ["O", 0.4506, 0.1312, 0.4734], ["O", 0.5122, 0.8321, 0.0532], ["O", 0.8751, 0.3274, 0.6575], ["Ge", 0.9758, 0.8553, 0.4938], ["O", 0.7998, 0.3156, 0.3774], ["O", 0.0842, 0.1488, 0.7628], ["Al", 0.7166, 0.9989, 0.7964], ["O", 0.6079, 0.0941, 0.1114], ["O", 0.4242, 0.3392, 0.6167], ["Al", 0.1854, 0.2947, 0.7979], ["O", 0.4265, 0.8583, 0.2859], ["O", 0.036, 0.3495, 0.8331], ["O", 0.666, 0.4388, 0.6853], ["Al", 0.5405, 0.8584, 0.4079], ["O", 0.8194, 0.1241, 0.7701], ["Ge", 0.6179, 0.5691, 0.7735], ["Al", 0.3288, 0.4617, 0.2642], ["O", 0.4561, 0.9183, 0.5367], ["O", 0.8299, 0.1284, 0.2373]]}, "run_times": ["r²SCAN and HSE06 on the channel's crystal in our DFT code (8 atoms): 8 s on 16 vCPUs (Intel Xeon).", "melt and quench of the insulator on the channel with PET-MAD, 10 runs (297 atoms): 915 to 1,976 s each on 16 vCPUs (AMD EPYC, Intel Xeon).", "r²SCAN relaxation of the stack in our DFT code, 10 runs (393 atoms): 153 to 537 s each on 16 vCPUs (AMD EPYC, Intel Xeon).", "melt, quench and vibrations of the glass with PET-MAD, on its energy's gradient, 6 runs (117 atoms): 3,536 to 3,741 s each on 4 vCPUs (AMD EPYC).", "r²SCAN relaxation of the glass in our DFT code, 6 runs (117 atoms): 115 to 601 s each on 16 vCPUs (AMD EPYC, Intel Xeon).", "levels of the glass in our DFT code, once with HSE06 and twice with dielectric-dependent PBE0, 6 runs (117 atoms): 158 to 299 s each on 16 vCPUs (AMD EPYC, Intel Xeon)."]}